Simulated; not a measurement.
{"formula": "TaNb2B6", "space_group": "P6/mmm", "property": "optical response and colour of a metal", "method": {"name": "r²SCAN", "program": "dft", "known_error": "In our tests on 21 metals, its reflectance near 633 nm missed the measured one by 4 percentage points in the median, but by 19 to 28 in copper, TiN and AuAl₂, and in an earlier test by 38 in VN."}, "notes": ["The spectrum is that of independent particles, without local fields or spin–orbit coupling. The free electrons' damping isn't calculated, but taken as 0.1 eV. The transitions between bands are smeared by 0.1 eV, and their lifetimes, which would smooth peaks and dips, are left out.", "A reflectance is a flat surface's at normal incidence, and the colour is that of its mirror reflection in daylight. They and ε are means over polarisations. The film is free-standing and has that mean ε, and the sunlight is AM1.5G. The sphere is far smaller than the wavelength, and a value for a range is a mean over photon energy.", "The lowest plasmon is taken as the first energy at which ε₁ rises through zero with an ε₂ under 2, or under 5 if that zero is sharp. The strongest peak of energy loss can lie far higher. Over 8 eV ε₁ often grazes zero, so the plasmon can be many eV wide, and another zero could have counted. Its energy hasn't been tested against measurement."], "structure": {"cell": {"a": 3.097, "c": 9.962}, "sites": [["Ta", "1a", 0, 0, 0], ["Nb", "2e", 0, 0, 0.332], ["B", "2d", "1/3", "2/3", 0.5], ["B", "4h", "1/3", "2/3", 0.1649]], "relaxed_in": "r²SCAN", "starting_structure": "a calculated one, made by putting other elements into a structure from the Materials Project or the Crystallography Open Database and relaxing it with the learned potential PET-OMat"}, "values": {"unscreened_plasma_energy_of_free_electrons_eV": 8.55, "least_unscreened_plasma_energy_over_polarisations_eV": 8.44, "polarisation_of_plasmon_and_onset": "none, as they are those of the mean ε", "lowest_plasmon_eV": 23.46, "interband_onset_eV": null, "reflectance_percent": {"450 nm": 65, "550 nm": 72, "633 nm": 69, "650 nm": 70}, "permittivity_at_633_nm": {"ε1": -14, "ε2": 20}, "interband_ε2": {"0.5 eV": 57, "0.75 eV": 30, "1 eV": 24, "1.25 eV": 19, "1.5 eV": 17, "2 eV": 19, "3 eV": 6.7, "5 eV": 10}, "plasmonic_quality_−ε1/ε2_at_633_nm": 0.71, "colour_CIELAB": {"L*": 87, "a*": -3, "b*": 4, "C*": 6}, "sunlight_absorbed_by_an_opaque_piece_percent": 24, "daylight_through_a_10_nm_film_percent": 22, "width_of_hyperbolic_range_eV": 0.0, "absorption_of_a_small_sphere_in_water_um2_per_um3": {"400 to 700 nm": 20, "700 to 1350 nm": 2.7}, "mean_interband_ε2_from_800_to_2500_nm": 27}, "ground_state": {"method": "r²SCAN", "program": "dft", "energy_above_hull_meV_per_atom": 24, "magnetic_order": "none"}, "notes_on_the_results": {"notes": ["The free electrons' plasma energy is 8.55 eV (8.6 across c and 8.4 along c). The mean ε₁ first rises through zero at 3.51 eV, but with an ε₂ of 6.3 that is too damped to count as a plasmon. The lowest zero that is sharp, or has little loss, is the plasmon at 23.46 eV.", "Up to 8 eV, the mean ε₂ of the transitions between bands has a local peak of 10 at 5.2 eV. It is already over 1 at 0.3 eV, the lowest energy that is looked at, so no onset is given. A clear window, in which it stays under 1 just above the plasmon, is looked for only where the plasmon lies under 5 eV.", "At 633 nm, depending on the polarisation, it reflects 68% across c and 71% along c, a contrast of 3 points.", "Between 0.5 and 5 eV, a small sphere of it in water absorbs with its most prominent peak at 3.21 eV, where its cross-section for each volume is 54 μm² per μm³ and ε is −2.2 + 5.5i for the polarisation that absorbs most. The sphere's plasmon needs ε₁ near −3.5 and a small ε₂.", "From 5.27 eV to 6.13 eV, ε₁ is negative for one polarisation and positive for another, and that is the widest of several such stretches. But to count as hyperbolic it has to be larger in size than ε₂ in both, and no such range is 0.05 eV wide. Within that stretch it comes nearest at 5.44 eV, where ε is 2.5 + 8.7i across c and −1.9 + 11i along c."]}, "run_times": {"this_property": ["r²SCAN single point with independent-particle optics (9 atoms, 980 k-points, 77 bands, k·p interpolation between the k-points): 45 s on 4 vCPUs (AMD EPYC)."]}}